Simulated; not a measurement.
{"formula": "C9H7NO4Zn", "space_group": "C2/c", "property": "spin–orbit splittings at the band edges", "method": {"name": "r²SCAN with spin–orbit coupling", "program": "dft", "known_error": "In our tests on 11 semiconductors with no atom heavier than tellurium, r²SCAN's split-off energies were typically 5% under the measured ones (in Carrier and Wei, arXiv:cond-mat/0403409), while its gaps are usually too narrow, and its spin splittings have had only one test against measurement (Sakano et al., arXiv:1205.3005)."}, "notes": ["The bands, and so the gap, were made self-consistent with spin–orbit coupling, with no atom moved.", "The crystal has an inversion, which with time reversal keeps every level twofold, so no band's spins are split.", "Coordinates of k are in the reciprocal axes of the conventional cell.", "The remaining notes are on the crystal's structure and ground state.", "The gap in r²SCAN+rVV10 is typically 20 to 30% too narrow, by our tests."], "values": {"r²SCAN_gap_without_the_coupling_eV": 3.64, "r²SCAN_gap_with_the_coupling_eV": 3.64, "valence_top_at": "near k = (0.42, 0, −0.37)", "conduction_bottom_at": "zone-boundary point k = (0, 1, 0)", "valence_spin_splitting_meV": 0, "valence_spin_splitting_coefficient_α_eV_Å": 0, "conduction_spin_splitting_meV": 0, "conduction_spin_splitting_coefficient_α_eV_Å": 0}, "structure": {"cell": {"a": 8.498, "b": 13.953, "c": 7.169, "beta": 112.53}, "sites": [["N", "4e", 0, 0.2316, 0.25], ["H", "4e", 0, 0.5061, 0.25], ["H", "8f", 0.1311, 0.2361, 0.8008], ["H", "8f", 0.1512, 0.3185, 0.6243], ["H", "8f", 0.2265, 0.165, 0.118], ["Zn", "4e", 0, 0.0846, 0.25], ["C", "4e", 0, 0.4284, 0.25], ["C", "8f", 0.1385, 0.2787, 0.2503], ["C", "8f", 0.1448, 0.3789, 0.2606], ["C", "8f", 0.1943, 0.0663, 0.7025], ["C", "8f", 0.2208, 0.2805, 0.7653], ["O", "8f", 0.0584, 0.097, 0.5719], ["O", "8f", 0.2093, 0.01, 0.304]], "relaxed_in": "r²SCAN+rVV10", "starting_structure": "a measured one from the Crystallography Open Database"}, "ground_state": {"method": "r²SCAN+rVV10", "program": "dft", "energy_above_hull_meV_per_atom": 161, "magnetic_order": "none"}, "notes_on_the_results": {"notes": ["Without the coupling, neither edge is a threefold level that lies clear of the other bands, so no split-off energy is given."]}, "run_times": {"this_property": ["r²SCAN single point (44 atoms, 24 k-points): 13 s on 4 vCPUs (AMD EPYC).", "r²SCAN single point (44 atoms, 120 k-points): 17 s on 16 vCPUs (AMD EPYC).", "r²SCAN single point with band energies, 2 runs (44 atoms, 24 k-points): 9 s (bands at 38 k-points) and 17 s (bands at 81 k-points) on 16 vCPUs (AMD EPYC).", "r²SCAN+SOC single point with band energies (44 atoms, 24 k-points, with a search for the band edges over many further k-points): 26 s on 16 vCPUs (AMD EPYC).", "Together these used 19 vCPU-minutes."]}}